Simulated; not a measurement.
{"formula": "C13H10N2O4", "space_group": "P2_1", "property": "refractive index and optical absorption", "method": {"name": "r²SCAN+rVV10 by independent particles, moved to HSE06's gap, without excitons, local fields, phonons or spin–orbit coupling", "program": "dft", "known_error": "In our tests on three crystals of molecules or rare-gas atoms the refractive index was 6 to 9% too high, partly because their relaxed cells are denser than the measured ones."}, "notes": ["Local fields, which are strong in a molecule or a molecular ion, would lower the index most along its bonds, and can halve the birefringence, though they hardly changed a carbonate's.", "The onsets rest on HSE06's gap, which is too narrow in such crystals, and leave out excitons, which lower a real edge and so take back much of that error, or reverse it. In our two tests, that gap lay 0.3 and 0.4 eV above the measured edge of absorption.", "Coordinates of k are in the reciprocal axes of the conventional cell.", "The remaining notes are on the crystal's structure and ground state.", "In a crystal of molecules, the gap in r²SCAN+rVV10 was typically 35 to 45% narrower than by G₀W₀ in our tests."], "structure": {"cell": {"a": 5.946, "b": 5.064, "c": 18.27, "beta": 91.42}, "sites": [["C", "2a", 0.0098, 0, 0.1161], ["C", "2a", 0.0914, 0.6199, 0.8248], ["C", "2a", 0.1038, 0.2991, 0.9207], ["C", "2a", 0.1736, 0.8756, 0.5533], ["C", "2a", 0.1865, 0.0786, 0.6045], ["C", "2a", 0.1707, 0.2294, 0.2665], ["C", "2a", 0.3057, 0.5528, 0.8032], ["C", "2a", 0.3159, 0.2273, 0.8975], ["C", "2a", 0.3487, 0.6945, 0.5496], ["C", "2a", 0.3707, 0.0971, 0.6523], ["C", "2a", 0.42, 0.353, 0.84], ["C", "2a", 0.466, 0.2105, 0.4027], ["C", "2a", 0.4562, 0.4115, 0.3505], ["H", "2a", 0.0281, 0.1991, 0.9662], ["H", "2a", 0.0286, 0.8593, 0.5164], ["H", "2a", 0.0525, 0.2229, 0.6084], ["H", "2a", 0.1741, 0.0638, 0.0991], ["H", "2a", 0.2377, 0.6197, 0.2804], ["H", "2a", 0.3314, 0.0678, 0.4058], ["H", "2a", 0.3778, 0.6538, 0.7571], ["H", "2a", 0.3439, 0.538, 0.5091], ["H", "2a", 0.3803, 0.2536, 0.6925], ["H", "2a", 0.4137, 0.7925, 0.1757], ["O", "2a", 0.0218, 0.3175, 0.214], ["O", "2a", 0.2004, 0.9962, 0.2802], ["O", "2a", 0.3385, 0.8926, 0.9827], ["O", "2a", 0.3789, 0.4501, 0.0879], ["N", "2a", 0.2767, 0.4354, 0.2989], ["N", "2a", 0.4336, 0.009, 0.9335]], "relaxed_in": "r²SCAN+rVV10", "starting_structure": "a measured one from the Crystallography Open Database"}, "values": {"refractive_index_at_long_wavelengths": 1.8, "electronic_permittivity": 3.25, "refractive_index_at_589_nm": 1.86, "refractive_index_at_589_nm_by_polarisation": {"at 21° from c": 1.8, "along b": 1.85, "at 23° from a": 1.93}, "birefringence_at_long_wavelengths": 0.111, "birefringence_at_589_nm": 0.129, "abbe_number": 19, "onset_of_direct_absorption_at_1_per_μm_eV": 4.06, "onset_above_band_gap_eV": 0.88, "onset_of_direct_absorption_at_10_per_μm_eV": 4.1, "direct_absorption_at_589_nm_per_μm": 0, "efficiency_of_an_ideal_solar_cell_0.5_μm_thick_by_direct_absorption_percent": 0.1}, "ground_state": {"method": "r²SCAN+rVV10", "program": "dft", "energy_above_hull_meV_per_atom": 331, "magnetic_order": "none"}, "notes_on_the_results": {"notes": ["Every transition is moved up by 0.85 eV, which makes the least direct gap 3.46 eV, as in HSE06. The band gap in HSE06 is 3.18 eV, and without phonons nothing is absorbed between the two.", "The transition across r²SCAN+rVV10's least direct gap, at a point near k = (0.38, 0.46, −0.04), is forbidden or nearly so: its Kane energy 2|p|²/m is under 0.01 eV. The first transition at that point whose mean Kane energy is 1 eV or more lies 0.66 eV higher.", "Direct absorption that is under 1 per μm, but can still matter in a thick piece, begins at the least direct gap of 3.46 eV.", "Some polarisation reaches 1 per μm at 4.05 eV, and at 4.14 eV all of them do, a spread of 0.09 eV. The first polarisation lies at 25° from c and the last at 33° from a, 81° apart.", "Up to 10 eV, the mean ε₂, smoothed by 0.1 eV, has 5 peaks, of which the lowest in energy and the most prominent are 2.5 at 4.3 eV, 5.4 at 5.5 eV, 5.0 at 6.2 eV and 2.9 at 7.0 eV.", "Sunlight (AM1.5G) offers 1.1 mA/cm² above the band gap of 3.18 eV, of which a film 500 nm thick on a mirror, with no reflection at its front, absorbs 0.1 by direct transitions. With only the radiative loss of a perfect absorber with that gap, a film's efficiency would be 0.1%."]}, "run_times": {"this_property": ["HSE06 single point with band energies (58 atoms, 18 k-points, bands at 7 k-points): 68 s on 16 vCPUs (Intel Xeon).", "r²SCAN+rVV10 single point with independent-particle optics (58 atoms, 32 k-points, 16-point k-mesh for the optics, 232 bands, k·p interpolation between the k-points): 49 s on 16 vCPUs (Intel Xeon).", "r²SCAN+rVV10 single point with independent-particle optics (58 atoms, 32 k-points, 1 k-point for the optics, 80 empty bands): 64 s on 16 vCPUs (Intel Xeon).", "Together these used 48 vCPU-minutes."]}}